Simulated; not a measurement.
{"formula": "Sr3(AsO4)2", "space_group": "R-3m", "property": "relaxed structure and formation energy", "method": {"name": "r²SCAN", "program": "dft", "known_error": "On oxides and halides in our tests, it missed measured formation enthalpies by 0.07 eV per atom and volumes by 1% on average. Its competing phases and elements may have used any of our builds. Put on one zero, their energies agreed within 0.13 meV per atom in nine of ten, but about one magnetic run in fifty ended in another state."}, "notes": ["A learned potential took the relaxation's first steps, and DFT finished it. No distortion of lower symmetry was looked for, except any that an order of spins or orbitals brings, so the crystal may be unstable against one.", "The hull is built from a list of measured and predicted phases of these elements, in the same method. Most of those were relaxed by a learned potential and then loosely by DFT, which in a few left the potential's cell as it was.", "A label such as Sr1 counts that element's sites, in the structure's order.", "The formation energy is relative to fcc Sr (ferromagnetic in r²SCAN, unlike the real metal; the moments lower that metal by about 8 meV per Sr atom), black As (not its usual form) and O₂ molecules.", "The relaxed crystal is itself among the listed phases, one from the Materials Project.", "The gap in r²SCAN is typically 20 to 30% too narrow, by our tests."], "caution": "Some of these results are doubtful; see the notes after them.", "structure": {"cell": {"a": 5.588, "c": 20.064}, "sites": [["Sr", "3a", 0, 0, 0], ["Sr", "6c", 0, 0, 0.2033], ["As", "6c", 0, 0, 0.4062], ["O", "6c", 0, 0, 0.3226], ["O", "18h", 0.1649, 0.8351, 0.5656]], "relaxed_in": "r²SCAN", "before_relaxation": {"source": "a calculated one from the Materials Project", "space_group": "R-3m", "cell": {"a": 5.597, "c": 20.099}, "sites": [["Sr", "3a", 0, 0, 0], ["Sr", "6c", 0, 0, 0.203], ["As", "6c", 0, 0, 0.4063], ["O", "6c", 0, 0, 0.3225], ["O", "18h", 0.1654, 0.8346, 0.5655]]}}, "values": {"formation_energy_eV_per_atom": -2.519, "energy_above_hull_meV_per_atom": 0, "cohesive_energy_eV_per_atom": 5.12, "band_gap_eV": 5.03, "gap_is_direct": false, "least_direct_gap_eV": 5.1, "density_g_per_cm3": 4.96, "volume_Å3_per_atom": 13.91, "magnetic_order": "none", "dimensions_of_bonding": 3, "is_polar": false, "nearest_neighbours_Å": {"As–O": 1.68, "Sr–O": 2.39}, "neighbours": {"Sr1": "12 O (6 at 2.60 and 6 at 3.23 Å) [distorted SrO₁₂ icosahedron]", "Sr2": "10 O (1 at 2.39, 3 at 2.62 and 6 at 2.85 Å)", "As": "4 O (1 at 1.68 and 3 at 1.69 Å) [AsO₄ tetrahedron]", "O1": "1 As at 1.68 Å and 4 Sr (1 at 2.39 and 3 at 3.23 Å)", "O2": "1 As at 1.69 Å and 4 Sr (1 at 2.60, 1 at 2.62 and 2 at 2.85 Å)"}, "shortest_distances_of_other_pairs_Å": {"Sr–As": 3.42, "Sr–Sr": 3.54}, "lowest_mixture_of_other_formulas": [{"formula": "Sr5(AsO4)3(O2)", "space_group": "P6_3/m", "share_of_atoms": 0.752, "formation_energy_eV_per_atom": -2.394, "structure_is_by_analogy": true}, {"formula": "SrAs2O4", "space_group": "C2", "share_of_atoms": 0.179, "formation_energy_eV_per_atom": -1.966, "structure_is_by_analogy": true}, {"formula": "SrO", "space_group": "Fm-3m", "share_of_atoms": 0.068, "formation_energy_eV_per_atom": -2.976, "structure_is_from": "the Materials Project"}], "energy_above_that_mixture_meV_per_atom": -162}, "measured": ["Measured: formation enthalpy -3317.1 kJ/mol (298 K).", "Measured: formation enthalpy -2.671 eV/atom (single crystal, 298 K)."], "notes_on_the_results": {"notes": ["Through its 12 O, Sr1 shares faces with 8 Sr, and edges with 6 Sr and 6 As. Through its 10 O, Sr2 shares faces with 7 Sr, edges with 3 As, and corners with 6 Sr and 4 As. Through its 4 O, As shares edges with 6 Sr, and corners with 4 Sr.", "Learned potentials relaxed some other structures of this formula and put them higher, and DFT didn't calculate them, so one may still be lower. The nearest is in space group P2_1/c, and is estimated to lie about 40 meV per atom higher.", "No moments survive from a start with parallel spins.", "The band gap is indirect, from the zone-boundary point k = (0, 0, 1.5) to Γ. The least direct gap lies at Γ. Here k is in the reciprocal axes of the conventional cell."]}, "run_times": {"relaxation_and_ground_state": ["The learned potential PET-MAD, first guess at the structure, which DFT may not use (13 atoms): 15 s on 4 vCPUs (Intel Xeon).", "r²SCAN single point, 2 runs (13 atoms): 8 s (245 k-points) and 9 s (4×4×4 k-mesh, spin-polarised) on 4 vCPUs (AMD EPYC 9R45).", "r²SCAN relaxation (13 atoms, 4×4×4 k-mesh, 5 steps): 6 s on 4 vCPUs (AMD EPYC 9R45).", "r²SCAN single point with band energies, 2 runs (13 atoms, 4×4×4 k-mesh): 7 s (bands at 17 k-points) and 11 s (bands at 51 k-points) on 4 vCPUs (AMD EPYC).", "Together these used 3.7 vCPU-minutes."]}}